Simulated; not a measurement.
{"subject": "Diffusion of one Pd adatom at an A step (with a square microfacet) of Pt(111)", "series": ["Adatoms at an A step (with a square microfacet) of Pt(111), in which the adatom changes", "Pd adatoms at an A step (with a square microfacet) of metals' close-packed faces, in which the substrate's metal changes"], "substrate": "The cell has Pt₈₀ and one adatom, in 11.08 × 11.42 Å at 90°, and is 24.5 Å high. It was cut from the fcc crystal (a = 3.918 Å in PBEsol), with close-packed rows along x, and its lowest 40 atoms are held. The slab is the vicinal (3 2 2) face, whose straight steps have no kinks and lie only four or five rows apart. The clean slab was relaxed in each semilocal method, also from one random shake, which found nothing lower by over 0.02 eV. No other reconstruction was tried, whatever the real face does.", "method": {"PBEsol": "Plane-wave PAW in the DFT code, with a cutoff of 420 eV (the middle of a smooth one), 3 × 3 k-points centred on Γ, Gaussian smearing of 0.15 eV extrapolated to zero, and a dipole correction. Sites and saddles were run without spin, unless a test of each found a lower magnetic state. Each site and saddle is converged to 0.03 eV/Å on DFT's own forces, and each saddle's DFT curvature along its path is negative or nearly zero, unless a doubt says otherwise. Forces had an SCF tolerance of 1e-6 eV an atom, which is looser than the default. Each energy had the default, and the program's search for lower electronic states. In a magnetic slab that search keeps the order of the slab's moments.", "r²SCAN+rVV10": "Converged in the same way at its own lattice constant (+0.2%), with a cutoff of 570 eV. Its points began at PBEsol's, and it had no search of its own for other sites or paths.", "RPBE": "Converged in the same way at its own lattice constant (+1.9%), with a cutoff of 420 eV. Its points began at PBEsol's, and it had no search of its own for other sites or paths.", "search": "The learned potential PET-MAD-S v1.6.0 and then PET-OMAD-S v1.0.0, corrected to this case's 39 PBEsol points, proposed the structures. From 19 unlike places it found 7 sites and traced 6 paths between sites, and 3 exchanges with one surface atom, of which DFT followed the lowest if it came within about 0.6 eV of the hops. Every energy here is DFT's, but which sites a saddle joins, and the stability of each point in other directions, rest on that corrected potential.", "left_out": "The energies have no zero-point or thermal part, and no spin–orbit coupling. The cell is neutral, and the surface has no defects but those named."}, "known_errors": ["Against 5 measured barriers along steps, r²SCAN+rVV10's median error is 35% (0.27 eV), and against 10 measured Ehrlich–Schwoebel barriers it is 0.15 eV (120% of their mean size), with 0.68 eV the worst. PBEsol's are 39% and 136%, and RPBE's 30% and 98%. Always guessing the median measured value would err by 18% and 0.05 eV (44%), so both miss our marks. It was noticed afterwards that one measured descent probably counts from a trap at the step's brink. Counted so, r²SCAN+rVV10's median error falls to 0.10 eV (85%), which still misses. Real steps have kinks, at which descent can be easier. On flat faces, mostly of metals, r²SCAN+rVV10's barriers have a median error of 26% against 87 measurements, which misses our mark of 20%.", "Against 26 measured adsorption energies of metal atoms, nearly all on metals, r²SCAN+rVV10's median error is 26% (0.53 eV; always guessing the measured median gives 15%), and it binds too strongly in 21. That misses our mark of 10%.", "A harder search from other starts, begun on another potential, was made for 7 random cases of this sort (1 slower one had not ended, and may do worse). It changed none of 27 barriers by over 0.03 eV, and 1 more had a value in only one of the searches. Rearranged structures are only met by chance, and it met one over 0.1 eV below the usual search's lowest in none of those cases.", "In 4 random cases at steps, one more layer with a finer k-mesh and more vacuum changed barriers by a mean of 0.02 eV (4% of their mean size) and at most 0.05 eV, and adsorption energies by a mean of 0.01 eV (1% or less of their mean size) and at most 0.01 eV. It changed one case's Ehrlich–Schwoebel barriers by more, from +0.09 to -0.06 eV by a hop, and from -0.07 to -0.16 by exchange. Wider terraces weren't tried. "], "meanings": "An adsorption energy is from the clean slab and the free atom, and is negative where the atom binds. The terrace's hop runs along the step, between the first and second rows behind the edge's own. A barrier for descending counts from the lowest site at the brink, or from the terrace's if the brink has none. An Ehrlich–Schwoebel barrier is the descent's saddle less that of the terrace's hop. In an exchange the adatom takes the place of an atom of the edge, and pushes it out to the step's foot. Exchange on the terrace and along the foot isn't covered, though on some (100) faces it is the terrace's easier move.", "doubts": ["Some of these results are doubtful; see the notes after them."], "energies_eV": {"barrier for hopping on the terrace": {"PBEsol": 0.222, "r²SCAN+rVV10": 0.229, "RPBE": 0.19}, "barrier for hopping along the step's foot": {"PBEsol": 0.696, "r²SCAN+rVV10": 0.65, "RPBE": 0.572}, "barrier for descending by a hop": {"PBEsol": 0.517, "r²SCAN+rVV10": 0.541, "RPBE": 0.396}, "Ehrlich–Schwoebel barrier, by a hop": {"PBEsol": 0.141, "r²SCAN+rVV10": 0.177, "RPBE": 0.061}, "barrier for descending by exchange": {"PBEsol": 0.621, "r²SCAN+rVV10": 0.623, "RPBE": 0.566}, "Ehrlich–Schwoebel barrier, by exchange": {"PBEsol": 0.245, "r²SCAN+rVV10": 0.259, "RPBE": 0.231}, "energy at the step's foot, from the terrace": {"PBEsol": -0.88, "RPBE": -0.623}, "adsorption energy at the step's foot": {"PBEsol": -4.443, "r²SCAN+rVV10": -4.457, "RPBE": -3.177}}, "agreement_between_methods": ["The barrier for hopping along the step's foot spans 0.124 eV among these 3 methods, or 19% of their mean size.", "The adsorption energy at the step's foot spans 1.280 eV among these 3 methods, or 32% of their mean size.", "Of descent by a hop and descent by exchange, descent by a hop is lower in PBEsol, r²SCAN+rVV10 and RPBE.", "They agree on the sign of each energy that more than one of them gives."], "rates_per_second": {"about": "At 25, 100, 250 and 400 °C, for crossing one copy of that saddle from the site that its barrier counts from, by transition-state theory with no tunnelling or recrossing. Every method takes PBEsol's prefactors, which treat the adatom alone, on a held slab, as a quantum harmonic oscillator. The prefactors haven't been checked against measurements, and an error of 0.1 eV in a barrier changes a rate 49-fold at 25 °C and 5.6-fold at 400 °C.", "hopping on the terrace": {"prefactor": "2.1e12, 2.1e12, 2.1e12, 2.1e12 (from vibrations of 2.5, 2.8 and 5.3 THz at the site, and 3.3 and 5.2 THz across the saddle)", "PBEsol": "3.8e8, 2.1e9, 1.5e10, 4.6e10", "r²SCAN+rVV10": "2.9e8, 1.7e9, 1.3e10, 4.1e10", "RPBE": "1.3e9, 5.8e9, 3.1e10, 8.0e10", "fastest_over_slowest": "4.6, 3.4, 2.4, 2"}, "hopping along the step's foot": {"prefactor": "4.7e12, 4.7e12, 4.7e12, 4.7e12 (from vibrations of 3.3, 3.5 and 4.7 THz at the site, and 2.2 and 5.1 THz across the saddle)", "PBEsol": "8.1e0, 1.9e3, 9.2e5, 2.9e7", "r²SCAN+rVV10": "4.9e1, 7.8e3, 2.6e6, 6.3e7", "RPBE": "1.0e3, 8.8e4, 1.4e7, 2.4e8", "fastest_over_slowest": "1.2e2, 47, 16, 8.5"}, "descending by a hop": {"prefactor": "2.1e12, 2.1e12, 2.1e12, 2.1e12 (from vibrations of 2.7, 2.7 and 5.3 THz at the site, and 3.7 and 5.0 THz across the saddle)", "PBEsol": "3.9e3, 2.2e5, 2.2e7, 2.9e8", "r²SCAN+rVV10": "1.5e3, 1.0e5, 1.3e7, 1.9e8", "RPBE": "4.3e5, 9.5e6, 3.2e8, 2.3e9", "fastest_over_slowest": "2.8e2, 91, 25, 12"}, "descending by exchange": {"prefactor": "2.1e12, 2.1e12, 2.1e12, 2.1e12 (assumed to be that for hopping on the terrace, so these rates may be tenfold off or more)", "PBEsol": "6.8e1, 8.7e3, 2.2e6, 4.8e7", "r²SCAN+rVV10": "6.3e1, 8.2e3, 2.1e6, 4.6e7", "RPBE": "5.8e2, 4.8e4, 7.5e6, 1.2e8", "fastest_over_slowest": "9.2, 5.9, 3.5, 2.7"}}, "sites_and_saddles_in_PBEsol": {"terrace site": {"nearest_neighbours_A": "2 Pt at 2.57, 1 Pt at 2.59", "distance_beyond_the_edge's_row_A": -3.88, "height_over_the_edge's_row_A": 2.12, "most_displaced_atom_of_the_slab": "Pt, by 0.08 Å", "adatom's_Bader_charge_e": 0.15, "adatom's_Hirshfeld_moment_muB": 0.0, "change_in_the_work_function_eV": -0.43, "atoms_around_the_adatom_A": "Pd 0.00 0.00 0.00; Pt 1.45 0.33 -2.09; Pt -1.45 0.33 -2.09; Pt 0.00 -2.02 -1.63; Pt 0.00 2.61 -2.50; Pt 2.78 -1.97 -1.63; Pt -2.78 -1.97 -1.63"}, "saddle on the terrace": {"energy_over_the_terrace_site_eV": 0.222, "nearest_neighbours_A": "2 Pt at 2.52, 1 Pt at 2.98", "distance_beyond_the_edge's_row_A": -3.38, "height_over_the_edge's_row_A": 2.13, "most_displaced_atom_of_the_slab": "Pt, by 0.16 Å", "adatom's_Bader_charge_e": 0.15, "adatom's_Hirshfeld_moment_muB": 0.0, "change_in_the_work_function_eV": -0.42, "adatom's_rough_share_of_the_motion_along_the_path": 0.95, "atoms_around_the_adatom_A": "Pd 0.00 0.00 0.00; Pt 0.71 0.86 -2.26; Pt -0.79 -1.58 -1.80; Pt 2.01 -1.43 -1.67; Pt -2.10 0.79 -2.13; Pt 0.67 -3.79 -1.41; Pt -0.73 3.10 -2.62; Pt 3.45 0.82 -2.19"}, "site at the brink": {"energy_over_the_terrace_site_eV": -0.154, "nearest_neighbours_A": "1 Pt at 2.56, 2 Pt at 2.58", "distance_beyond_the_edge's_row_A": -1.4, "height_over_the_edge's_row_A": 2.06, "most_displaced_atom_of_the_slab": "Pt, by 0.10 Å", "adatom's_Bader_charge_e": 0.11, "adatom's_Hirshfeld_moment_muB": 0.0, "change_in_the_work_function_eV": -0.44, "atoms_around_the_adatom_A": "Pd 0.00 0.00 0.00; Pt 0.00 -1.88 -1.73; Pt -1.45 0.51 -2.07; Pt 1.45 0.51 -2.07; Pt 0.00 2.76 -2.52; Pt -2.78 -1.80 -1.74; Pt 2.78 -1.80 -1.74"}, "saddle of the descent by a hop": {"energy_over_the_terrace_site_eV": 0.363, "nearest_neighbours_A": "2 Pt at 2.48", "distance_beyond_the_edge's_row_A": 1.05, "height_over_the_edge's_row_A": 1.73, "most_displaced_atom_of_the_slab": "Pt, by 0.17 Å", "adatom's_Bader_charge_e": 0.11, "adatom's_Hirshfeld_moment_muB": 0.0, "change_in_the_work_function_eV": -0.4, "adatom's_rough_share_of_the_motion_along_the_path": 0.97, "atoms_around_the_adatom_A": "Pd 0.00 0.00 0.00; Pt 1.54 0.63 -1.85; Pt -1.54 0.63 -1.85; Pt 0.00 2.88 -2.22; Pt 1.39 -1.60 -3.44; Pt -1.39 -1.60 -3.44; Pt 0.00 0.72 -4.09"}, "saddle of the descent by exchange": {"energy_over_the_terrace_site_eV": 0.467, "nearest_neighbours_A": "1 Pt at 2.46, 1 Pt at 2.55, 1 Pt at 2.65, 1 Pt at 2.83", "distance_beyond_the_edge's_row_A": -0.31, "height_over_the_edge's_row_A": 1.23, "most_displaced_atom_of_the_slab": "Pt, by 1.60 Å, with its neighbours 1 Pd at 2.46, 1 Pt at 2.49, 1 Pt at 2.50, 1 Pt at 2.76, 1 Pt at 2.77 Å", "adatom's_Bader_charge_e": 0.09, "adatom's_Hirshfeld_moment_muB": 0.0, "change_in_the_work_function_eV": -0.18, "adatom's_rough_share_of_the_motion_along_the_path": 0.35, "atoms_around_the_adatom_A": "Pd 0.00 0.00 0.00; Pt -1.37 -1.83 -0.91; Pt 0.98 1.78 -1.54; Pt 2.35 -0.52 -1.10; Pt -1.82 1.62 -1.44; Pt 0.87 -0.51 -3.28; Pt -3.48 -0.52 -1.07; Pt -1.82 -0.52 -3.30; Pt -0.37 -2.94 -2.92"}, "site at the step's foot": {"energy_over_the_terrace_site_eV": -0.88, "nearest_neighbours_A": "2 Pt at 2.61, 2 Pt at 2.69, 1 Pt at 2.79", "distance_beyond_the_edge's_row_A": 2.34, "height_over_the_edge's_row_A": 0.01, "most_displaced_atom_of_the_slab": "Pt, by 0.16 Å", "adatom's_Bader_charge_e": 0.12, "adatom's_Hirshfeld_moment_muB": 0.0, "change_in_the_work_function_eV": -0.16, "atoms_around_the_adatom_A": "Pd 0.00 0.00 0.00; Pt 1.47 0.00 -2.16; Pt -1.47 0.01 -2.16; Pt -1.39 2.26 -0.44; Pt 1.39 2.26 -0.44; Pt 0.00 -2.28 -1.61; Pt 0.00 2.35 -2.74; Pt -2.78 -2.31 -1.67; Pt 2.78 -2.31 -1.67"}, "saddle along the step's foot": {"energy_over_the_terrace_site_eV": -0.184, "nearest_neighbours_A": "1 Pt at 2.49, 1 Pt at 2.74, 2 Pt at 2.81", "distance_beyond_the_edge's_row_A": 2.9, "height_over_the_edge's_row_A": 0.0, "most_displaced_atom_of_the_slab": "Pt, by 0.30 Å", "adatom's_Bader_charge_e": 0.14, "adatom's_Hirshfeld_moment_muB": 0.0, "change_in_the_work_function_eV": -0.19, "adatom's_rough_share_of_the_motion_along_the_path": 0.93, "atoms_around_the_adatom_A": "Pd 0.00 0.00 0.00; Pt 0.00 0.55 -2.43; Pt 0.00 2.69 -0.53; Pt -1.38 -1.76 -1.70; Pt 1.38 -1.76 -1.70; Pt -2.79 0.53 -2.12; Pt 2.79 0.53 -2.12; Pt -2.77 2.76 -0.56; Pt 2.77 2.76 -0.56"}}, "clean_surface": {"work_function_eV": {"PBEsol": 5.7, "r²SCAN+rVV10": 5.69, "RPBE": 5.43}, "largest_Hirshfeld_moment_of_an_atom_muB": {"PBEsol": 0.0, "r²SCAN+rVV10": 0.25, "RPBE": 0.0}}, "free_atom": {"moment_muB": {"PBEsol": 0.0, "r²SCAN+rVV10": 0.0, "RPBE": 0.0}}, "notes_on_the_results": {"doubts": ["The clean slab is magnetic in r²SCAN+rVV10 (up to 0.25 μB on an atom), but not in PBEsol and RPBE. That magnetism may be an error of the functional, which its values then carry."]}, "run_times": ["r²SCAN+rVV10 relaxation of a bulk metal in the DFT code (1 atoms): 10 s on 8 vCPUs (AMD EPYC).", "r²SCAN+rVV10 relaxation of a clean slab (80 atoms): 2,640 s on 16 vCPUs (AMD EPYC).", "PBEsol relaxation of a bulk metal in the DFT code (1 atoms): 7 s on 8 vCPUs (AMD EPYC).", "PBEsol relaxation of a clean slab, 2 runs (80 atoms): 131 to 319 s each on 16 vCPUs (AMD EPYC).", "search for sites and paths on the learned potential PET-MAD-S v1.6.0 (81 atoms): 279 s on 8 vCPUs (Intel Xeon).", "PBEsol single points that steer the search in the DFT code, 7 runs (81 atoms): 12 to 22 s each on one H100.", "search for sites and paths on the learned potential PET-OMAD-S v1.0.0, corrected to the DFT points so far, 4 runs (81 atoms): 160 to 183 s each on 8 vCPUs (AMD EPYC, Intel Xeon).", "PBEsol points that settle a minimum, and its search for lower states, in the DFT code, 3 runs (81 atoms): 32 to 35 s each on one H100.", "PBEsol points that settle a saddle, and its search for lower states, in the DFT code, 5 runs (81 atoms): 33 to 82 s each on one H100.", "PBEsol single point of a clean slab, with the search for lower states, in the DFT code (80 atoms): 296 s on 16 vCPUs (AMD EPYC).", "PBEsol states of a free atom in the DFT code (1 atoms): 14 s on 8 vCPUs (AMD EPYC).", "PBEsol single points for the adatom's vibrations in the DFT code, 6 runs (81 atoms): 21 to 23 s each on one H100.", "r²SCAN+rVV10 single point of a clean slab, with the search for lower states, in the DFT code (80 atoms): 978 s on 16 vCPUs (AMD EPYC).", "r²SCAN+rVV10 states of a free atom in the DFT code (1 atoms): 141 s on 8 vCPUs (AMD EPYC).", "r²SCAN+rVV10 points that settle a minimum, and its search for lower states, in the DFT code, 3 runs (81 atoms): 58 to 61 s each on one H100.", "r²SCAN+rVV10 points that settle a saddle, and its search for lower states, in the DFT code, 4 runs (81 atoms): 63 to 82 s each on one H100.", "RPBE relaxation of a bulk metal in the DFT code (1 atoms): 8 s on 8 vCPUs (AMD EPYC).", "RPBE relaxation of a clean slab, 2 runs (80 atoms): 104 to 449 s each on 16 vCPUs (AMD EPYC).", "RPBE single point of a clean slab, with the search for lower states, in the DFT code (80 atoms): 444 s on 16 vCPUs (AMD EPYC).", "RPBE states of a free atom in the DFT code (1 atoms): 18 s on 8 vCPUs (AMD EPYC).", "RPBE points that settle a minimum, and its search for lower states, in the DFT code, 3 runs (81 atoms): 31 to 32 s each on one H100.", "RPBE points that settle a saddle, and its search for lower states, in the DFT code, 4 runs (81 atoms): 41 to 44 s each on one H100."]}